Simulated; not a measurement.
{"formula": "La3SbO7", "space_group": "Cmcm", "property": "relaxed structure and formation energy", "method": {"name": "r²SCAN", "program": "dft", "known_error": "On oxides and halides in our tests, it missed measured formation enthalpies by 0.07 eV per atom and volumes by 1% on average. Its competing phases and elements may have used one too. Put on one zero, their energies agreed within 0.13 meV per atom in nine of ten, but about one magnetic run in fifty ended in another state."}, "notes": ["A learned potential took the relaxation's first steps, and DFT finished it. No distortion of lower symmetry was looked for, except any that an order of spins or orbitals brings, so the crystal may be unstable against one.", "The values with spin–orbit coupling rest on a further run, with no atom moved. All the others leave it out.", "The hull is built from a list of measured and predicted phases of these elements, in the same method. Most of those were relaxed by a learned potential and then loosely by DFT, which in a few left the potential's cell as it was.", "A label such as La1 counts that element's sites, in the structure's order.", "The formation energy is relative to double hcp La, rhombohedral Sb and O₂ molecules.", "The gap in r²SCAN is typically 20 to 30% too narrow, by our tests."], "caution": "Some of these results are doubtful; see the notes after them.", "structure": {"cell": {"a": 11.18, "b": 7.619, "c": 7.765}, "sites": [["La", "4a", 0, 0, 0], ["La", "8g", 0.2275, 0.2969, 0.25], ["Sb", "4b", 0, 0.5, 0], ["O", "4c", 0, 0.4241, 0.25], ["O", "8g", 0.1305, 0.0237, 0.25], ["O", "16h", 0.1243, 0.3167, 0.5346]], "relaxed_in": "r²SCAN", "before_relaxation": {"source": "a calculated one from the Materials Project", "space_group": "Cmcm", "cell": {"a": 11.168, "b": 7.609, "c": 7.753}, "sites": [["La", "4a", 0, 0, 0], ["La", "8g", 0.2275, 0.2968, 0.25], ["Sb", "4b", 0, 0.5, 0], ["O", "4c", 0, 0.4236, 0.25], ["O", "8g", 0.1304, 0.0237, 0.25], ["O", "16h", 0.1245, 0.3166, 0.5348]]}}, "values": {"formation_energy_eV_per_atom": -3.158, "energy_above_hull_meV_per_atom": 0, "cohesive_energy_eV_per_atom": 6.27, "band_gap_eV": 3.65, "gap_is_direct": false, "least_direct_gap_eV": 3.97, "density_g_per_cm3": 6.53, "volume_Å3_per_atom": 15.03, "magnetic_order": "none", "formation_energy_with_spin_orbit_eV_per_atom": -3.155, "band_gap_with_spin_orbit_eV": 3.65, "least_direct_gap_with_spin_orbit_eV": 3.95, "dimensions_of_bonding": 3, "is_polar": false, "nearest_neighbours_Å": {"Sb–O": 1.99, "La–O": 2.35}, "neighbours": {"La1": "8 O (4 at 2.43 and 4 at 2.80 Å) [distorted LaO₈ cube]", "La2": "7 O at 2.35 to 2.72 Å [distorted LaO₇ pentagonal bipyramid; 2 more O at 3.58 Å]", "Sb": "6 O (4 at 1.99 and 2 at 2.03 Å) [SbO₆ octahedron, angles 86 to 94°]", "O1": "2 Sb at 2.03 Å (147° apart) and 2 La at 2.72 Å", "O2": "4 La (2 at 2.35 and 2 at 2.43 Å)", "O3": "1 Sb at 1.99 Å and 3 La (1 at 2.50, 1 at 2.51 and 1 at 2.80 Å)"}, "shortest_distances_of_other_pairs_Å": {"La–Sb": 3.55, "La–La": 3.84, "Sb–Sb": 3.88}, "lowest_mixture_of_other_formulas": [{"formula": "LaSbO4", "space_group": "P2_1/c", "share_of_atoms": 0.545, "formation_energy_eV_per_atom": -2.58, "structure_is_from": "the Materials Project"}, {"formula": "La2O3", "space_group": "P-3m1", "share_of_atoms": 0.455, "formation_energy_eV_per_atom": -3.683, "structure_is_from": "the Materials Project"}], "energy_above_that_mixture_meV_per_atom": -77}, "notes_on_the_results": {"notes": ["Through its 8 O, La1 shares edges with 10 La and 2 Sb. Through its 7 O, La2 shares edges with 6 La and 2 Sb, and corners with 3 La and 2 Sb. Through its 6 O, Sb shares edges with 6 La, and corners with 4 La and 2 Sb (Sb–O–Sb 147°).", "Learned potentials relaxed some other structures of this formula and put them higher, and DFT didn't calculate them, so one may still be lower. The nearest is in space group P-1, and is estimated to lie about 15 meV per atom higher.", "The relaxed crystal is itself among the listed phases, one from the Materials Project, and the Materials Project or the COD lists a sample in its space group.", "No moments survive from a start with parallel spins.", "The band gap is indirect, from the zone-boundary point k = (1, 0, 0) to Γ. The least direct gap lies at a point near k = (0.11, 0, 0). Here k is in the reciprocal axes of the conventional cell."]}, "run_times": {"relaxation_and_ground_state": ["The learned potential PET-MAD, first guess at the structure, which DFT may not use (22 atoms): 11 s on 4 vCPUs (Intel Xeon).", "r²SCAN single point, 3 runs (22 atoms): from 9 s (3×3×3 k-mesh) to 23 s (128 k-points) on 4 vCPUs (AMD EPYC), summing to 53 s.", "r²SCAN relaxation (22 atoms, 36 k-points, 5 steps): 11 s on 16 vCPUs (AMD EPYC).", "r²SCAN single point with band energies (22 atoms, 36 k-points, bands at 55 k-points): 15 s on 16 vCPUs (AMD EPYC).", "r²SCAN single point with band energies, 2 runs (22 atoms, 36 k-points): 16 s (bands at 10 k-points) and 17 s (bands at 8 k-points) on 4 vCPUs (AMD EPYC).", "r²SCAN+SOC single point with band energies (22 atoms, 3×3×3 k-mesh, bands at 13 k-points): 21 s on 16 vCPUs (AMD EPYC).", "Together these used 19 vCPU-minutes."]}}